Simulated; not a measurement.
{"material": "amorphous SiO₂/largely crystalline HfO₂ with an oxide layer of 50% Al and 50% Y", "family": "dipole layers between amorphous silica and largely crystalline hafnia", "design": {"dopant": "Y", "codopant": "Al", "share": 50}, "added_cations_1e14_per_cm2": {"Al": 3.63, "Y": 3.63}, "method": "Learned potentials made this structure. NEP89 quenched the two films, and PET-MAD relaxed them, and then, with every mass set to 25 u, melted the middle of the stack at 5000 K, held it at 3200 K for 4.5 ps, cooled it to 1400 K in 9 ps and then to 100 K, and relaxed it. r²SCAN at 500 eV (PAW, Γ point, dipole correction) then relaxed it for up to 12 steps, towards 0.12 eV/Å. Atoms tagged 0 stayed where the potentials put them, and those tagged 2 moved as one body. The undoped stacks' and crystalline oxides' values were calculated beforehand in the DFT code, with the same PAW files. A threshold shift is the vacuum step of a blank, which is the same stack with a layer of HfO₂, less this stack's.", "check_against_measurements": "This method missed its check: for six elements, differences between mean shifts were 0.32 V off, where 0.25 was allowed and predicting no change gives 0.44. That supports a large change's direction, and not its size. The other quantities are unchecked. Measured with Al alone, in other stacks: +40 mV for each 10¹⁴/cm² (Suarez-Segovia et al., IEEE Electron Device Letters), and +0.12 V for 0.56 nm of its oxide (Zheng et al., IEEE Transactions on Electron Devices, 2022). Measured with Y alone, in other stacks: −0.14 V for 0.1 nm of its oxide, and −0.22 V for 0.7 nm (Zheng et al., IEEE Transactions on Electron Devices, 2022).", "limits": "There is no silicon channel, gate metal or fixed charge, and the layer was put at the interface by hand. The potentials have no explicit long-range electrostatics. PET-MAD's energies favour large dipoles more than r²SCAN's do, so it probably exaggerates differences between layers. The slab's free faces can set its gap. The melt's height is fixed by an assumed volume for each oxide, which the added thickness mostly repeats.", "note": "This is one small glass. Its step scatters from glass to glass by 0.6 to 1.2 V, depending on the layer, so only the mean of many is a prediction. A state's shares are as the DFT code divides it among the atoms, and another division would give other shares.", "zero_of_the_shifts": "The blank only adds HfO₂ to HfO₂, which should shift nothing, yet its vacuum step lies 0.26 ± 0.05 V from that of the stack with no layer, for an unknown cause. So the zero of these shifts is unsure by about that much, and those from the blank were mostly more negative than the measured ones. This layer's mean shift is negative from the blank and positive from the stack with no layer, so the calculation doesn't show which way it moves a threshold.", "threshold_shift_of_all_cells_V": {"mean": -0.181, "standard_error": 0.07, "cells": 128, "mean_from_the_stack_with_no_layer": 0.084}, "r2SCAN": {"vacuum_step_hafnia_less_silica_eV": -1.127, "slab_gap_eV": 4.36, "highest_filled_state_shares": {"Si": 0.0, "O": 0.95, "Hf": 0.05, "Al": 0.0, "Y": 0.0}, "lowest_empty_state_shares": {"Si": 0.0, "O": 0.39, "Hf": 0.61, "Al": 0.0, "Y": 0.0}, "threshold_shift_V": -0.292, "largest_force_left_eV_per_angstrom": 0.169, "dopants": {"Al": {"effective_coordination_number": 4.39, "oxygen_bond_angstrom": 1.816, "share_of_its_oxygens_on_Si": 0.53, "share_of_its_oxygens_on_Hf": 0.53}, "Y": {"effective_coordination_number": 4.95, "oxygen_bond_angstrom": 2.247, "share_of_its_oxygens_on_Si": 0.74, "share_of_its_oxygens_on_Hf": 0.21}}, "Si_O_Si_bridges": 41, "oxygens_on_one_Si": 15, "O_O_bonds": 0}, "structure_from_the_learned_potentials": {"cell_angstrom": [10.5, 10.5, 29.0], "elements": "Si O O Si Si Si Si O O Si Si O Si O O O O O O Si O O Si O O O O Si O Si O Si O O O O O O Si O O O Si O Si O Si Si O Si O Si Si O O Si O O O O O O O Si O Si O O O O O O O O O Hf Hf Hf O O O Hf O Hf O Hf O Hf Hf Hf O O O Hf O O Hf Hf O O Hf Hf O O O Hf O O Hf O O Hf O O O O O Hf Hf O O Hf O O Hf O O Hf Hf O O O O O O O O O O O Hf O O O O O O O Al O Y O O Y O O Y Al Y Al O Al O O", "tags": "00011000001101010111011001100101111101110100111110001101111001001010101012121222221222212211211211212121112211121121212211221222211121121121112211111111111111111111", "positions_angstrom": [[0.76, 0.581, 5.966], [4.452, 4.374, 8.132], [8.65, 3.185, 6.855], [7.332, 4.277, 14.999], [9.6, 5.385, 10.442], [4.683, 7.5, 6.666], [5.706, 1.906, 6.059], [0.191, 9.733, 6.673], [2.17, 0.05, 5.314], [8.631, 1.666, 6.266], [5.936, 9.666, 11.045], [4.821, 7.096, 10.428], [9.533, 9.768, 7.816], [9.791, 1.578, 15.884], [4.379, 6.017, 6.053], [10.072, 4.71, 11.815], [1.183, 1.844, 6.892], [8.857, 1.415, 13.376], [8.768, 4.894, 14.533], [5.304, 4.369, 12.607], [5.341, 3.475, 5.794], [4.081, 1.506, 9.835], [6.469, 6.652, 10.632], [3.704, 10.429, 7.569], [3.813, 7.754, 8.022], [2.433, 1.732, 16.364], [2.452, 8.251, 10.166], [9.352, 4.511, 7.459], [2.787, 3.875, 6.155], [2.726, 6.04, 13.264], [4.206, 8.718, 5.675], [8.322, 2.013, 16.425], [9.979, 9.781, 9.366], [8.296, 6.314, 10.851], [7.073, 9.876, 19.002], [6.878, 10.291, 14.201], [7.197, 1.58, 5.516], [5.58, 10.047, 9.494], [3.208, 4.351, 9.205], [7.134, 0.193, 11.587], [8.646, 0.603, 7.509], [3.47, 3.828, 10.698], [1.56, 3.396, 7.103], [2.054, 3.38, 8.648], [3.548, 7.236, 9.489], [1.434, 5.36, 14.001], [1.403, 7.437, 11.091], [10.251, 1.482, 14.246], [4.75, 9.572, 12.14], [7.62, 7.162, 7.814], [9.89, 1.242, 5.273], [4.726, 0.668, 8.599], [3.885, 2.333, 11.224], [0.558, 2.828, 14.019], [8.622, 8.436, 7.811], [7.936, 0.128, 13.007], [6.82, 6.556, 9.056], [0.56, 0.076, 14.038], [6.854, 8.266, 11.077], [9.582, 4.357, 9.055], [0.354, 4.46, 6.824], [0.842, 8.53, 12.166], [4.675, 0.869, 5.339], [4.265, 4.461, 6.508], [5.214, 2.827, 12.083], [3.661, 10.243, 5.944], [2.696, 5.866, 9.271], [8.454, 5.859, 7.23], [0.123, 6.783, 10.257], [5.608, 1.663, 7.676], [6.141, 4.367, 13.97], [6.298, 7.531, 6.927], [2.504, 4.873, 19.475], [6.566, 1.528, 23.725], [9.753, 7.017, 13.884], [5.128, 1.526, 22.199], [6.218, 1.408, 18.545], [10.383, 5.022, 22.195], [6.24, 10.275, 21.912], [9.011, 5.021, 23.663], [3.714, 6.782, 21.72], [10.378, 1.526, 22.196], [6.867, 7.183, 13.926], [5.125, 8.528, 22.205], [3.712, 10.28, 21.716], [7.713, 10.275, 23.297], [8.972, 3.266, 21.711], [3.551, 6.706, 19.589], [7.716, 6.774, 23.297], [7.716, 3.271, 23.295], [1.919, 7.237, 18.487], [2.189, 6.225, 11.765], [3.755, 8.532, 23.677], [1.025, 5.205, 18.143], [8.062, 2.888, 17.734], [8.966, 6.776, 21.712], [5.733, 8.611, 18.249], [8.937, 10.375, 19.646], [1.314, 8.527, 23.724], [10.212, 5.074, 20.011], [2.463, 6.776, 23.301], [9.093, 3.237, 19.535], [6.249, 3.275, 21.904], [7.76, 1.631, 19.827], [0.127, 3.3, 18.098], [3.796, 3.238, 19.621], [1.0, 3.274, 21.904], [6.572, 5.022, 23.725], [1.06, 1.4, 17.942], [6.381, 8.494, 16.232], [7.456, 2.718, 15.281], [2.465, 3.274, 23.298], [2.112, 10.006, 17.56], [0.954, 8.38, 15.507], [0.992, 6.776, 21.911], [4.733, 8.353, 19.975], [0.99, 10.277, 21.91], [8.91, 6.669, 19.548], [2.461, 10.277, 23.301], [9.007, 8.526, 23.667], [5.024, 1.638, 20.085], [8.17, 6.941, 15.217], [3.756, 1.527, 23.673], [3.721, 3.273, 21.715], [6.192, 5.227, 18.262], [6.241, 6.777, 21.913], [1.319, 5.024, 23.724], [10.377, 8.527, 22.197], [5.132, 5.024, 22.2], [9.979, 6.67, 17.76], [2.016, 4.718, 16.591], [9.769, 8.49, 19.996], [8.962, 10.277, 21.71], [4.981, 5.12, 20.021], [4.881, 0.024, 17.571], [6.567, 8.525, 23.727], [7.495, 0.67, 16.801], [7.748, 4.848, 19.468], [1.314, 1.53, 23.726], [7.201, 7.152, 18.595], [0.716, 8.55, 17.385], [10.269, 1.483, 19.977], [3.76, 5.025, 23.669], [9.006, 1.521, 23.67], [3.395, 7.388, 13.785], [3.804, 4.766, 13.282], [8.985, 9.393, 12.899], [6.037, 5.363, 11.582], [10.292, 8.77, 14.162], [7.039, 5.295, 16.272], [5.199, 8.527, 14.176], [5.288, 3.308, 18.093], [8.935, 8.852, 15.542], [9.17, 8.546, 10.889], [3.7, 10.083, 14.91], [4.752, 6.69, 17.933], [2.584, 10.081, 13.01], [10.212, 5.295, 13.473], [2.374, 3.471, 14.958], [3.392, 0.192, 16.534], [2.423, 1.973, 19.152], [7.475, 9.777, 15.777], [2.916, 1.556, 12.238], [10.128, 10.268, 17.989]]}, "structure_after_r2SCAN": {"cell_angstrom": [10.5, 10.5, 29.0], "elements": "Si O O Si Si Si Si O O Si Si O Si O O O O O O Si O O Si O O O O Si O Si O Si O O O O O O Si O O O Si O Si O Si Si O Si O Si Si O O Si O O O O O O O Si O Si O O O O O O O O O Hf Hf Hf O O O Hf O Hf O Hf O Hf Hf Hf O O O Hf O O Hf Hf O O Hf Hf O O O Hf O O Hf O O Hf O O O O O Hf Hf O O Hf O O Hf O O Hf Hf O O O O O O O O O O O Hf O O O O O O O Al O Y O O Y O O Y Al Y Al O Al O O", "tags": "00011000001101010111011001100101111101110100111110001101111001001010101012121222221222212211211211212121112211121121212211221222211121121121112211111111111111111111", "positions_angstrom": [[0.76, 0.581, 5.966], [4.452, 4.374, 8.132], [8.65, 3.185, 6.855], [7.596, 4.003, 14.807], [9.675, 5.309, 10.444], [4.683, 7.5, 6.666], [5.706, 1.906, 6.059], [0.191, 9.733, 6.673], [2.17, 0.05, 5.314], [8.631, 1.666, 6.266], [6.09, 9.644, 10.932], [4.896, 7.062, 10.42], [9.533, 9.768, 7.816], [10.06, 1.447, 15.605], [4.379, 6.017, 6.053], [10.204, 4.533, 11.722], [1.183, 1.844, 6.892], [9.082, 1.323, 13.123], [9.054, 4.599, 14.438], [5.529, 4.201, 12.447], [5.341, 3.475, 5.794], [4.001, 1.388, 9.85], [6.548, 6.587, 10.583], [3.704, 10.429, 7.569], [3.813, 7.754, 8.022], [2.76, 1.401, 16.129], [2.535, 8.184, 10.248], [9.352, 4.511, 7.459], [2.787, 3.875, 6.155], [2.984, 5.853, 13.233], [4.206, 8.718, 5.675], [8.609, 1.816, 16.198], [10.043, 9.774, 9.334], [8.377, 6.252, 10.799], [7.486, 9.506, 18.753], [7.176, 10.132, 14.062], [7.197, 1.58, 5.516], [5.673, 10.065, 9.415], [3.221, 4.324, 9.212], [7.351, 0.097, 11.442], [8.646, 0.603, 7.509], [3.502, 3.748, 10.681], [1.56, 3.396, 7.103], [2.054, 3.38, 8.648], [3.613, 7.207, 9.496], [1.742, 5.141, 13.998], [1.53, 7.293, 11.161], [10.476, 1.425, 13.978], [4.929, 9.55, 12.036], [7.62, 7.162, 7.814], [9.89, 1.242, 5.273], [4.726, 0.668, 8.599], [3.948, 2.268, 11.214], [0.658, 2.872, 13.781], [8.622, 8.436, 7.811], [8.181, 0.009, 12.844], [6.844, 6.477, 9.013], [0.846, 0.082, 13.788], [6.955, 8.211, 10.96], [9.582, 4.357, 9.055], [0.354, 4.46, 6.824], [1.055, 8.381, 12.269], [4.675, 0.869, 5.339], [4.265, 4.461, 6.508], [5.396, 2.691, 11.858], [3.661, 10.243, 5.944], [2.74, 5.848, 9.287], [8.454, 5.859, 7.23], [0.23, 6.704, 10.313], [5.608, 1.663, 7.676], [6.501, 4.14, 13.692], [6.298, 7.531, 6.927], [2.909, 4.536, 19.234], [6.989, 1.18, 23.453], [10.04, 6.705, 13.722], [5.551, 1.179, 21.927], [6.566, 1.046, 18.311], [10.806, 4.674, 21.923], [6.663, 9.928, 21.64], [9.434, 4.673, 23.391], [4.137, 6.434, 21.448], [10.801, 1.178, 21.924], [7.156, 6.951, 13.637], [5.548, 8.18, 21.933], [4.135, 9.932, 21.445], [8.136, 9.927, 23.025], [9.395, 2.919, 21.44], [3.961, 6.362, 19.322], [8.139, 6.426, 23.026], [8.14, 2.924, 23.023], [2.359, 6.886, 18.185], [2.328, 6.062, 11.776], [4.178, 8.184, 23.405], [1.475, 4.87, 17.867], [8.45, 2.764, 17.464], [9.389, 6.429, 21.441], [6.157, 8.232, 18.006], [9.344, 10.033, 19.369], [1.737, 8.179, 23.452], [10.645, 4.742, 19.736], [2.886, 6.429, 23.03], [9.509, 2.923, 19.262], [6.672, 2.927, 21.632], [8.187, 1.3, 19.486], [0.544, 2.963, 17.847], [4.192, 2.904, 19.365], [1.422, 2.926, 21.632], [6.995, 4.675, 23.453], [1.442, 1.065, 17.74], [6.764, 8.2, 15.977], [7.604, 2.438, 15.11], [2.888, 2.926, 23.026], [2.521, 9.667, 17.382], [1.312, 8.253, 15.221], [1.415, 6.428, 21.639], [5.149, 8.005, 19.719], [1.413, 9.93, 21.639], [9.354, 6.333, 19.27], [2.884, 9.93, 23.029], [9.43, 8.179, 23.396], [5.409, 1.286, 19.846], [8.417, 6.686, 14.973], [4.179, 1.179, 23.402], [4.144, 2.925, 21.444], [6.622, 4.857, 18.05], [6.664, 6.43, 21.642], [1.742, 4.676, 23.452], [10.8, 8.179, 21.925], [5.555, 4.676, 21.929], [10.418, 6.34, 17.484], [2.542, 4.296, 16.4], [10.209, 8.153, 19.718], [9.386, 9.929, 21.438], [5.391, 4.764, 19.765], [5.279, -0.318, 17.332], [6.99, 8.178, 23.456], [7.911, 0.419, 16.628], [8.167, 4.541, 19.286], [1.737, 1.182, 23.454], [7.64, 6.8, 18.308], [1.116, 8.243, 17.116], [10.683, 1.138, 19.706], [4.183, 4.678, 23.398], [9.429, 1.173, 23.398], [3.721, 7.179, 13.688], [4.076, 4.581, 13.192], [9.222, 9.264, 12.739], [6.128, 5.232, 11.397], [10.574, 8.487, 13.915], [7.26, 5.043, 16.035], [5.514, 8.333, 13.961], [5.684, 2.935, 17.856], [9.26, 8.58, 15.3], [9.256, 8.437, 10.754], [4.046, 9.832, 14.74], [5.18, 6.329, 17.697], [2.813, 9.95, 12.96], [10.534, 4.892, 13.413], [2.675, 3.117, 14.668], [3.763, -0.102, 16.359], [2.835, 1.624, 18.92], [7.835, 9.533, 15.585], [3.089, 1.589, 12.39], [10.509, 9.937, 17.695]]}, "run_times": ["melt and quench of 2 cells with the learned potential PET-MAD, 64 runs (164 atoms): 1,967 to 5,320 s each on 4 vCPUs (AMD EPYC, Intel Xeon).", "r²SCAN relaxation, 128 runs (164 atoms): 101 to 835 s each on 16 vCPUs (AMD EPYC, Intel Xeon).", "HSE06 single point, 4 runs (164 atoms): 487 to 615 s each on 16 vCPUs (AMD EPYC)."]}